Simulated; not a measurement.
{"formula": "PbRuF5", "space_group": "C2/c", "property": "band gap", "method": {"name": "HSE06, without phonons or spin–orbit coupling", "program": "dft", "known_error": "In our one test on a magnet of a 4d or 5d metal HSE06's gap was about 2 eV wider than the measured one, and in 44 magnetic insulators of 3d metals it missed by 0.7 eV on average."}, "notes": ["Spin–orbit coupling, which is left out, may narrow this gap.", "In our tests on 186 insulators with lead, it took 0.3 eV off the gap in the median, and up to 1.4.", "Excitations within a partly filled d shell can absorb light far below this gap.", "An atomic sphere holds only a third to three quarters of a 4d or 5d ion's spin.", "Coordinates of k are in the reciprocal axes of the conventional cell.", "The remaining notes are on the crystal's structure and ground state.", "The magnetic orders were compared without spin–orbit coupling, which is strong on Ru, and can change which is lowest.", "r²SCAN can choose the wrong magnetic order, or give one to a crystal that really has none."], "structure": {"cell": {"a": 9.582, "b": 6.937, "c": 7.953, "beta": 115.18}, "sites": [["Pb", "4e", 0, 0.4555, 0.25], ["Ru", "4a", 0, 0, 0], ["F", "4e", 0, 0.0823, 0.25], ["F", "8f", 0.0068, 0.2839, 0.9666], ["F", "8f", 0.2258, 0.0104, 0.6177]], "relaxed_in": "r²SCAN", "starting_structure": "a calculated one from the Alexandria database"}, "values": {"band_gap_eV": 2.68, "gap_type": "direct", "valence_top_at": "zone-boundary point k = (0.5, 0.5, 0)", "conduction_bottom_at": "zone-boundary point k = (0.5, 0.5, 0)", "least_direct_gap_eV": 2.68, "band_gap_with_spin_orbit_eV": null, "sizes_of_the_largest_moments_within_atomic_spheres_μB": {"Ru": 0.65}}, "ground_state": {"method": "r²SCAN", "program": "dft", "energy_above_hull_meV_per_atom": 64, "band_gap_eV": 0.82, "band_gap_with_spin_orbit_eV": 0.79, "magnetic_order": "antiferromagnetic"}, "notes_on_the_results": {"notes": ["HSE06 with spin–orbit coupling isn't set up here for magnets. The change that the coupling makes in r²SCAN would leave a gap of 2.65 eV, but what it does to this partly filled shell there needn't hold in HSE06."]}, "run_times": {"this_property": ["HSE06 single point with band energies (14 atoms, 32 k-points, bands at 4 k-points, spin-polarised): 1.7 min on 16 vCPUs (Intel Xeon)."]}}